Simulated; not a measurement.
{"step": "SiOC(CH3)(CHC(CH3)(O))* → acac* + Si*", "abbreviations": {"acac": "acetylacetonate, C5H7O2"}, "face": "CoSi₂(110)", "about": "Part of a network of reactions for the thermal atomic layer deposition of CoSi2 on itself. The slab was cut from the crystal at rev-vdW-DF2's lattice (a = 5.349 Å), and is 7.6 Å thick, with its lowest 60% of atoms held and Co and Si outermost. In rev-vdW-DF2 its surface energy is 16% above that of the lowest face that was tried, (111), at chemical potentials midway between those of the film's equilibria with its two neighbouring solids. In rev-vdW-DF2's tests of this slab with Cl, CO and an adatom, a finer k-mesh than the energies' moved an energy of adsorption by up to 0.03 eV (1.8%), a wider cell (where the site was the same) by 0.02 eV (1.3%), and more held layers by 0.03 eV (1.8%), where the percentages are of those energies' mean size.", "method": "Plane-wave PAW DFT in our DFT code. rev-vdW-DF2 made the structures and vibrations, from starts that learned potentials proposed, and r²SCAN+rVV10, optB88-vdW and RPBE are single points on those structures. optB88-vdW is close kin to rev-vdW-DF2, so their agreement shows little, and RPBE has no dispersion, so it binds large fragments too weakly. A star marks what is adsorbed. Each fragment is alone in its cell on a clean face, where a film that grows is crowded and rough. Energies are electronic, with no zero-point energy unless they say so. The slab is Co30Si60, with its lowest 54 atoms held, in a cell of 1.21 nm² by 25 Å, with a dipole correction. Its k-mesh is 2×2 shifted for structures and 3×3 shifted for energies, which are extrapolated from a Gaussian smearing of 0.2 eV. Each energy had a search for lower electronic states. rev-vdW-DF2's also tested for a magnet, and the other methods have spin only where it found one. Wavenumbers are with the slab held still, so by the reduced mass the stretch of a bond to one of its atoms is too low, by up to about half where that atom is much the lighter. Reactants and products are each at their lowest found, and apart, from runs that aren't among those timed here. Atoms count as bonded within 1.22 times the sum of their covalent radii plus 0.1 Å, and hollows of different stacking aren't told apart.", "search": "The learned potential PET-MAD began 18 scans and 40 guesses with the bonds half made, and refined the lowest, which it also tried at 24 other places. Another learned potential climbed from 32 copies of the lowest tops. DFT tried 2 of the lowest paths, and a lower one may exist. Moves between sites and conformers are taken to be faster than the step. One calculator jumped between all these structures, which is the likely cause of any warning on its trajectory's energy.", "known_errors": ["Against 15 barriers of small molecules on Ru, Rh, Ir and NiAl, derived from measurements (three are those of functionals that match molecular beams, one of them RPBE), the mean absolute error was 0.41 eV (46% of the mean size) in rev-vdW-DF2, 0.50 (55%) in r²SCAN+rVV10, 0.35 (39%) in optB88-vdW and 0.16 (18%) in RPBE. On average rev-vdW-DF2 put the 7 from the gas 0.56 eV (77%) too low, the 5 splittings on the surface 0.29 eV (31%) too low and the 3 recombinations 0.28 eV (22%) too high. In rev-vdW-DF2, 29 differences between them of over 0.2 eV (0.87 on average) were 58% off, and 86% had the right sign. So rev-vdW-DF2 missed our pass mark (0.2 eV and 25%, with differences under 50% off and 85% right in sign). RPBE met it. Trends between faces are barely tested. No measured case had a halogen, a precursor or a large ligand, or was on Mo or a silicide.", "A random 162 steps were searched again on PET-MAD alone, about three times as hard and from another seed. In rev-vdW-DF2 its top was over 0.1 eV lower (about 14% of a typical barrier) in 24, and that much higher in 11. Only 10 of the lower ones were converged saddles that lead to the products, and those were at most 0.5 eV lower.", "As a test of the program alone, VASP made r²SCAN+rVV10 single points on the same structures for 1099 steps of smaller fragments without spin. Its barriers differed from our DFT code's by a mean 0.004 eV (0.6% of their mean size), and by at most 0.03."], "outcome": "The top is a saddle that was converged on DFT's forces, with a negative curvature along its mode. DFT relaxations from its two sides gave the structures before and after it. Those could stop at 0.05 eV/Å, so either may be a shelf and no true minimum.", "top_above_the_reactants_eV": {"rev-vdW-DF2": 0.35, "r²SCAN+rVV10": 0.55, "optB88-vdW": 0.22, "RPBE": 0.8, "range": "0.58 eV, 121% of their mean size (0.33 eV without RPBE)"}, "reaction_energy_eV": {"rev-vdW-DF2": -0.24, "r²SCAN+rVV10": -0.23, "optB88-vdW": -0.38, "RPBE": -0.04, "range": "0.34 eV, 153% of their mean size (0.15 eV without RPBE)", "signs": "agree"}, "rates": {"about": "By transition-state theory, at kT/h over the highest in free energy of the top and the two sides, with no tunnelling, diffusion or count of equivalent paths. Where two fragments meet, a constant is per site, and is to be multiplied by both coverages. The adsorbate's atoms vibrate harmonically on a rigid slab, with imaginary modes and those under 50 cm⁻¹ raised to that, which understates the entropy of what is loosely bound.", "°C": [200, 300, 400], "forward": {"rev-vdW-DF2_zero_point_change_to_the_top_eV": -0.02, "rev-vdW-DF2_prefactor_over_the_top_at_300_°C_per_s": "6.4e+11", "log10_rate_constant_per_s": {"rev-vdW-DF2": [8.3, 8.9, 9.4], "r²SCAN+rVV10": [6.2, 7.2, 7.9], "optB88-vdW": [9.6, 10.0, 10.3], "RPBE": [3.5, 4.9, 6.0], "range": [6.1, 5.1, 4.3], "range_without_RPBE": [3.4, 2.8, 2.4]}}, "backward": {"rev-vdW-DF2_zero_point_change_to_the_top_eV": -0.03, "rev-vdW-DF2_prefactor_over_the_top_at_300_°C_per_s": "3.3e+12", "log10_rate_constant_per_s": {"rev-vdW-DF2": [6.6, 7.6, 8.4], "r²SCAN+rVV10": [4.6, 6.0, 7.0], "optB88-vdW": [6.4, 7.5, 8.3], "RPBE": [3.9, 5.4, 6.5], "range": [2.7, 2.2, 1.9], "range_without_RPBE": [2.0, 1.6, 1.4]}}}, "in_rev-vdW-DF2": {"apart": {"SiOC(CH3)(CHC(CH3)(O))*": "C to 1 Co; O to 1 Si; Si to 2 Co and 4 Si", "acac*": "C to 1 Si; O to 1 Si (×2); C to 1 Co (×2)", "Si*": "Si to 2 Co and 2 Si"}, "along_the_path": {"before": {"eV_against_the_top_on_the_structures_mesh": -0.33, "parting_O14–Si15_Å": 1.86, "bonded": "C to 1 Co (×2); O to 1 Si (×2); C to 1 Si; Si to 1 Co and 2 Si"}, "top": {"eV_against_the_top_on_the_structures_mesh": 0.0, "parting_O14–Si15_Å": 2.73, "bonded": "C to 1 Co (×2); O to 1 Si (×2); C to 1 Si; Si to 1 Co and 2 Si"}, "after": {"eV_against_the_top_on_the_structures_mesh": -0.42, "parting_O14–Si15_Å": 3.96, "bonded": "C to 1 Co (×2); O to 1 Si (×2); C to 1 Si; Si to 2 Co and 2 Si"}}, "at_the_top": {"bonds_to_the_slab_Å": {"C5–Co(s)": [2.1], "O6–Si(s)": [1.72], "C7–Co(s)": [2.13], "C9–Si(s)": [1.92], "O14–Si(s)": [1.73], "Si15–Co(s)": [2.21], "Si15–Si(s)": [2.4, 2.86]}, "own_bonds_Å": {"C1–C5": 1.5, "C5–O6": 1.42, "C5–C7": 1.42, "C7–C9": 1.52, "C9–C10": 1.52, "C9–O14": 1.45}, "bader_charge_e": -1.85, "bader_charges_e": {"C1": 0.04, "C5": 0.37, "O6": -1.29, "C7": -0.13, "C9": -0.12, "C10": 0.02, "O14": -1.29, "Si15": 0.41}, "work_function_eV": {"clean": 5.09, "with_it": 4.67}, "d_band_centre_of_the_bonded_atoms_when_clean_eV": -1.17, "largest_move_of_a_slab_atom_Å": 0.26, "wavenumbers_cm-1": "111i 115 127 156 174 178 184 224 253 260 299 319 326 366 421 451 490 587 596 639 790 803 857 901 986 1009 1019 1069 1108 1134 1213 1345 1354 1382 1414 1424 1427 1439 2920 2920 2988 2993 3012 3015 3032", "structure_Å": "C1 0.00 0.00 3.00; H2 -0.83 0.70 3.15; H3 0.24 -0.48 3.97; H4 0.89 0.55 2.67; C5 -0.37 -1.08 2.02; O6 0.75 -1.90 1.73; C7 -1.71 -1.56 1.94; H8 -2.45 -0.96 2.49; C9 -2.13 -2.99 1.65; C10 -1.66 -3.98 2.69; H11 -1.93 -5.01 2.40; H12 -0.56 -3.93 2.81; H13 -2.13 -3.75 3.66; O14 -3.57 -3.09 1.50; Si15 -5.87 -1.68 1.91; Co(s) -1.13 -0.62 0.12; Si(s) 0.75 -2.19 0.03; Si(s) -1.49 -3.08 -0.16; Si(s) -4.22 -3.84 0.08; Co(s) -6.22 -2.69 -0.03; Si(s) -5.44 -0.26 0.03; Si(s) -7.90 -1.16 -0.04"}}, "run_times": ["a search for a fragment's poses with the learned potential PET-MAD (105 atoms): 1,344 s on 16 vCPUs (AMD EPYC).", "a search for a step's saddles with the learned potential PET-MAD (105 atoms): 2,400 s on 16 vCPUs (Intel Xeon).", "rev-vdW-DF2 search for a saddle and its ends in our DFT code, with the learned potential PET-MAD choosing the steps, 2 runs (105 atoms): 505 to 1,208 s each on 16 vCPUs (AMD EPYC, Intel Xeon).", "rev-vdW-DF2 relaxation of a slab in our DFT code (90 atoms): 25 s on 16 vCPUs (AMD EPYC).", "rev-vdW-DF2 single point on a slab in our DFT code, with a search for lower electronic states, 3 runs (90 to 105 atoms): 59 to 470 s each on 16 vCPUs (AMD EPYC, Intel Xeon).", "r²SCAN+rVV10 single point on a slab in our DFT code, with a search for lower electronic states, 2 runs (90 to 105 atoms): 132 to 227 s each on 16 vCPUs (AMD EPYC).", "optB88-vdW single point on a slab in our DFT code, with a search for lower electronic states, 2 runs (90 to 105 atoms): 87 to 154 s each on 16 vCPUs (Intel Xeon).", "RPBE single point on a slab in our DFT code, with a search for lower electronic states, 2 runs (90 to 105 atoms): 38 to 88 s each on 16 vCPUs (AMD EPYC, Intel Xeon).", "searches for saddles and their ends with a learned potential, and not DFT (105 atoms): 45 s on one shared H100.", "rev-vdW-DF2 force constants of an adsorbate by finite differences in our DFT code, 3 runs (105 atoms): 505 to 595 s each on 16 vCPUs (AMD EPYC, Intel Xeon)."]}